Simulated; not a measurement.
{"formula": "W3Mo", "space_group": "I4/mmm", "property": "electron–phonon coupling and superconductivity", "method": {"name": "Harmonic phonons and their coupling to the electrons by linear response in r²SCAN, without spin–orbit coupling, and then the isotropic Eliashberg equations, with an assumed μ* of 0.13, the conventional value (arXiv:cond-mat/9604124), which we take at the phonons' root mean square energy", "program": "dft", "known_error": "In our tests on 39 superconductors it gave 0.3 to 5.5 times the measured transition temperature, and typically 1.3 times, on 20 its λ was typically 1.5 times the value inferred from experiment, and a few metals that hardly superconduct, or don't, got transitions of up to 12 K."}, "notes": ["The mesh of phonons stands for a supercell 11 Å wide. The electrons' smearing of 0.4 eV, with which the phonons were calculated, can hide a weak charge-density wave. For the sums over the Fermi surface, the phonons and their coupling were interpolated onto a much denser mesh.", "Spin–orbit coupling is left out, which may matter with W.", "A transition temperature of zero means that none was found down to 0.1 K."], "caution": "Some of these results are doubtful; see the notes after them.", "values": {"electron_phonon_coupling_lambda": 0.29, "lambda_by_the_element_that_moves": {"W": 0.22, "Mo": 0.07}, "three_lowest_branches_share_of_lambda_percent": 12, "most_strongly_coupled_share_of_the_zone_that_gives_half_of_lambda_percent": 39, "superconducting_temperature_K": 0.0, "superconducting_temperature_at_other_mu_star_K": {"0.10": 0, "0.16": 0}, "superconducting_temperature_anisotropic_K": 0.0, "sommerfeld_coefficient_with_phonon_enhancement_mJ_per_K2_per_mol_of_formula_units": 5.1, "states_of_both_spins_at_fermi_level_per_eV_per_atom": 0.42, "plasma_energy_eV": 7.5, "root_mean_square_fermi_speed_1e6_m_per_s": 0.9, "coupling_weighted_logarithmic_mean_phonon_energy_meV": 20, "coupling_weighted_root_mean_square_phonon_energy_meV": 22, "lambda_times_mean_square_phonon_energy_meV2": 140, "phonon_energy_below_which_half_of_lambda_lies_meV": 20, "highest_phonon_energy_meV": 32}, "structure": {"cell": {"a": 4.479, "c": 12.642}, "sites": [["W", "4c", 0, 0.5, 0], ["W", "4d", 0, 0.5, 0.25], ["W", "4e", 0, 0, 0.125], ["Mo", "4e", 0, 0, 0.375]], "relaxed_in": "r²SCAN", "starting_structure": "a calculated one from the Alexandria database"}, "ground_state": {"method": "r²SCAN", "program": "dft", "energy_above_hull_meV_per_atom": 4, "magnetic_order": "none"}, "notes_on_the_results": {"notes": ["With an eighth of the points on the mesh for the Fermi surface, λ comes out within 1%. The full mesh's density of states is within 3% of the converged one. The phonons' own mesh wasn't refined. The phonons were calculated directly at none of the wavevectors that would double the primitive cell, so an instability there could be missed."]}, "run_times": {"this_property": ["r²SCAN single point, 2 runs (8 atoms): 3 s (75 k-points) and 7 s (800 k-points) on 4 vCPUs (AMD EPYC).", "r²SCAN relaxation (8 atoms, 288 k-points, 5 steps): 8 s on 4 vCPUs (AMD EPYC).", "r²SCAN relaxation (8 atoms, 800 k-points, 6 steps): 15 s on 16 vCPUs (Intel Xeon).", "r²SCAN DFPT electron–phonon coupling with its ground state, Boltzmann resistivity and Eliashberg equations (8 atoms, 243 k-points, 9-point q-mesh, 4,608-point fine k- and q-mesh): 26 min on 60 vCPUs (AMD EPYC).", "Together these used 26 vCPU-hours."]}}